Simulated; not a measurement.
{"formula": "GaTaO4", "space_group": "Cmmm", "property": "electronic permittivity and Born charges", "method": {"name": "HSE06 perturbation theory, with the ions held, on the structure from r²SCAN", "program": "dft", "known_error": "In our tests of HSE06 on 19 crystals without moments, the electronic permittivity was typically 2% from the measured one, and at worst 35% too low."}, "notes": ["The indices and the reflectance, at normal incidence, hold well below the gap and above the vibrations, and the polarisability is by Clausius and Mossotti's relation. A single permittivity is a mean over directions, and the single index and the reflectance follow from the mean electronic permittivity. The principal indices are listed lowest first, and the birefringence is their spread.", "Tensors have x along a and y in the plane of a and b, and a Born tensor is that of the atom at its site's listed position, with a row for each direction of the field. An element's sites are numbered in the structure's order.", "The structure's stability wasn't tested in HSE06.", "The values leave out spin–orbit coupling.", "The remaining notes are on the crystal's structure and ground state.", "The gap in r²SCAN is typically 20 to 30% too narrow, by our tests."], "caution": "The crystal's structure or ground state is in some doubt; see the notes after the results.", "structure": {"cell": {"a": 6.472, "b": 6.667, "c": 3.025}, "sites": [["Ga", "2a", 0, 0, 0], ["Ta", "2c", 0.5, 0, 0.5], ["O", "4h", 0.1956, 0, 0.5], ["O", "4i", 0, 0.3061, 0]], "relaxed_in": "r²SCAN", "starting_structure": "a calculated one from the Alexandria database"}, "values": {"electronic_permittivity": 4.39, "refractive_index": 2.09, "principal_refractive_indices": [1.941, 2.132, 2.201], "birefringence": 0.26, "reflectance_below_the_gap": 0.125, "electronic_polarisability_Å3_per_formula_unit": 8.26, "electronic_permittivity_tensor": [[4.54, 0, 0], [0, 3.77, 0], [0, 0, 4.84]], "born_charges_e": [{"site": "Ga", "mean": 3.93, "tensor": [[4.11, 0, 0], [0, 4.16, 0], [0, 0, 3.51]]}, {"site": "Ta", "mean": 6.53, "tensor": [[6.94, 0, 0], [0, 4.45, 0], [0, 0, 8.19]]}, {"site": "O1", "mean": -2.55, "tensor": [[-4.23, 0, 0], [0, -1.32, 0], [0, 0, -2.1]]}, {"site": "O2", "mean": -2.68, "tensor": [[-1.29, 0, 0], [0, -2.99, 0], [0, 0, -3.75]]}]}, "ground_state": {"method": "r²SCAN", "program": "dft", "energy_above_hull_meV_per_atom": 30, "magnetic_order": "none"}, "notes_on_the_results": {"notes": ["The remaining notes are on the crystal's structure and ground state.", "The crystal lies 30 meV per atom above another structure of this formula, one built by analogy with a form of InTaO₄, in space group P2/c."]}, "run_times": {"this_property": ["HSE06 single point (6 atoms, 64 k-points): 10 s on 16 vCPUs (AMD EPYC).", "HSE06 DFPT permittivity and Born charges with their ground state (6 atoms, 64 k-points, 64-point k-mesh for the field's response in a reduced basis, 672-point k-mesh for the sum of the electric susceptibility, 4×4×4 k-mesh for the exact exchange in that response): 8.7 min on 32 vCPUs (AMD EPYC).", "Together these used 4.7 vCPU-hours."]}}